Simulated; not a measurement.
{"formula": "LiAlO2", "space_group": "P4_12_12", "property": "relaxed structure and ground state", "method": {"name": "PBE+D3", "program": "dft", "in_general": "The crystal is relaxed with density functional theory in a plane-wave PAW code, using PBE+D3, with spin. That is PBE, a GGA functional, with the D3(BJ) correction for dispersion forces. DFT starts from a learned potential's guess (PET-MAD or PET-OMat) where that lies near the starting structure, and from the starting structure too where the guess goes far. A few collinear magnetic orders are tried wherever a moment survives, and the relaxation keeps the starting symmetry unless such an order lowers it. All this is at 0 K, for perfectly ordered crystals, without zero-point energy, spin–orbit coupling or a Hubbard U."}, "structure": {"cell": {"a": 5.161, "c": 6.248}, "sites": [["Li", "4a", 0.1865, 0.1865, 0], ["Al", "4a", 0.8248, 0.8248, 0], ["O", "8b", 0.1668, 0.7931, 0.9804]], "relaxed_in": "PBE+D3", "starting_structure": "a measured one from the Crystallography Open Database", "before_relaxation": {"space_group": "P4_12_12", "cell": {"a": 5.159, "c": 6.27}, "sites": [["Li", "4a", 0.1864, 0.1864, 0], ["Al", "4a", 0.8261, 0.8261, 0], ["O", "8b", 0.1631, 0.7903, 0.9774]]}}, "values": {"volume_Å3_per_atom": 10.4, "density_g_per_cm3": 2.63, "formation_energy_eV_per_atom": -2.778, "band_gap_eV": 4.79, "least_direct_gap_eV": 4.79, "magnetic_order": "none"}, "measured": ["Measured at 345 K: a = 5.159 Å and c = 6.270 Å (Wiedemann et al., Chemistry of Materials, 2016; COD 4002659). The relaxed volume is 0.3% smaller. In the measured cell, the relaxed fractional coordinates put every atom within 0.03 Å of its measured place."], "notes_on_the_results": {"notes": ["Relaxed LiAlO₂: space group P4_12_12, 16 atoms in the primitive cell, 10.40 Å³ per atom, 2.63 g/cm³", "Neighbours: Li has 4 O (2 at 1.93 and 2 at 2.04 Å) [LiO₄, with angles of 84, 111 and 123°]. Al has 4 O (2 at 1.76 and 2 at 1.78 Å) [AlO₄ tetrahedron, angles 101 to 112°]. O has 2 Al at 1.76 and 1.78 Å and 2 Li at 1.93 and 2.04 Å. The shortest Li–Al distance is 2.64 Å, Li–Li 3.09 Å and Al–Al 3.11 Å.", "Formation energy: −2.778 eV per atom, from bcc Li (space group Im-3m), fcc Al (space group Fm-3m) and O₂ molecules.", "Magnetism: no moments survive from a start with parallel spins.", "Band gap (PBE+D3): 4.79 eV, direct, at Γ."]}, "run_times": {"this_calculation": ["PBE+D3 single point, 2 runs (16 atoms): 11 s (64 k-points, spin-polarised) and 15 s (216 k-points) on 4 vCPUs (Intel Xeon).", "PBE+D3 relaxation (16 atoms, 64 k-points, 5 steps): 12 s on 4 vCPUs (Intel Xeon).", "PBE+D3 single point with band energies, 2 runs (16 atoms, 64 k-points): 4 s (bands at 3 k-points) and 22 s (bands at 58 k-points) on 4 vCPUs.", "s-dftd3, D3 dispersion energies at several volumes (16 atoms): 1 s on 4 vCPUs (Intel Xeon).", "Together these used 4.3 vCPU-minutes."]}}